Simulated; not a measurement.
{"formula": "K3NaBe2F8", "space_group": "P-3m1", "property": "phonon spectrum", "method": {"name": "harmonic phonons by finite displacements in r²SCAN", "program": "Our DFT code for the forces and phonopy 4.13 for the interpolation, with our own scripts for the force constants and sums", "known_error": "In our tests of r²SCAN, 11 of 136 crystals with a measured structure had an imaginary mode, and in 7 crystals whose lowest mode was at 20i to 73i cm⁻¹, VASP's lay within 9 cm⁻¹ of it."}, "notes": ["The force constants are from frozen waves at 4 distinct wavevectors, on a superlattice that is at least 11 Å across.", "The LO–TO splitting is from Born charges and ε∞ found by perturbation theory in our DFT code with r²SCAN.", "The optical frequencies at Γ are without the shift of the longitudinal modes.", "The zone's boundary is listed only where a wave doubles the cell.", "The dispersion's lines are in the reciprocal axes of the conventional cell, and run from Γ up to the wave that doubles the primitive cell. A point with * is interpolated, which is least sure for the lowest branches, and can make a real mode imaginary. At ζ = 0 the longitudinal modes have their shift for that direction.", "A negative frequency is an imaginary one.", "The remaining notes are on the crystal's structure and ground state.", "The gap of a halide in r²SCAN is typically 25 to 35% too narrow, by our tests."], "caution": "Some of these results are doubtful; see the notes after them.", "structure": {"cell": {"a": 5.572, "c": 7.141}, "sites": [["K", "1a", 0, 0, 0], ["K", "2d", "1/3", "2/3", 0.3356], ["Na", "1b", 0, 0, 0.5], ["Be", "2d", "1/3", "2/3", 0.7736], ["F", "2d", "1/3", "2/3", 0.9848], ["F", "6i", 0.1831, 0.8169, 0.6903]], "relaxed_in": "r²SCAN", "starting_structure": "a calculated one from the Materials Project"}, "values": {"has_imaginary_modes": true, "most_imaginary_frequency_cm-1": -38, "most_imaginary_at": "A", "highest_frequency_cm-1": 982, "optical_frequencies_at_gamma_cm-1": [-11, -11, 69, 69, 102, 102, 102, 115, 115, 116, 127, 140, 142, 142, 147, 147, 168, 187, 227, 227, 262, 262, 264, 264, 264, 392, 392, 396, 399, 399, 404, 575, 578, 765, 765, 769, 769, 908, 940], "highest_longitudinal_frequency_at_gamma_cm-1": 982, "frequencies_at_zone_boundary_cm-1": {"A": [-38, -38, 50, 50, 79, 79, 96, 96, 102, 105, 105, 116, 117, 120, 144, 144, 144, 144, 151, 162, 218, 232, 232, 262, 262, 262, 262, 286, 387, 387, 391, 403, 403, 403, 577, 579, 764, 764, 770, 770, 945, 981], "M": [27, 39, 47, 88, 88, 92, 97, 98, 104, 106, 123, 123, 134, 137, 142, 146, 149, 153, 172, 172, 181, 226, 236, 244, 245, 262, 273, 280, 384, 392, 397, 402, 407, 412, 569, 573, 762, 775, 788, 841, 910, 920], "L": [30, 54, 61, 68, 91, 102, 102, 112, 113, 116, 120, 124, 127, 140, 142, 148, 155, 155, 161, 175, 182, 230, 230, 243, 250, 259, 266, 290, 383, 388, 390, 396, 405, 409, 570, 573, 765, 772, 796, 814, 927, 930]}, "dispersion_cm-1": {"(ζ, 0, 0)": {"ζ = 0": [-11, 0, 0, 0, 44, 69, 69, 102, 102, 104, 115, 115, 116, 127, 140, 143, 147, 147, 168, 185, 187, 227, 239, 262, 262, 264, 264, 289, 392, 392, 396, 399, 399, 404, 575, 578, 765, 765, 769, 848, 908, 940], "ζ = 1/4*": [22, 38, 46, 67, 70, 72, 90, 95, 106, 110, 118, 123, 124, 128, 135, 142, 145, 146, 169, 178, 187, 230, 244, 249, 254, 264, 270, 280, 387, 393, 397, 401, 402, 406, 572, 575, 762, 773, 776, 845, 908, 931], "ζ = 1/2": [27, 39, 47, 88, 88, 92, 97, 98, 104, 106, 123, 123, 134, 137, 142, 146, 149, 153, 172, 172, 181, 226, 236, 244, 245, 262, 273, 280, 384, 392, 397, 402, 407, 412, 569, 573, 762, 775, 788, 841, 910, 920]}, "(ζ, ζ, 0)": {"ζ = 0": [-11, 0, 0, 0, 44, 69, 69, 102, 102, 104, 115, 115, 116, 127, 140, 143, 147, 147, 168, 185, 187, 227, 239, 262, 262, 264, 264, 289, 392, 392, 396, 399, 399, 404, 575, 578, 765, 765, 769, 848, 908, 940], "ζ = 1/3*": [7, 40, 40, 91, 91, 96, 96, 106, 112, 124, 129, 129, 141, 142, 142, 142, 151, 151, 154, 172, 172, 218, 242, 242, 262, 262, 264, 272, 390, 390, 397, 403, 407, 407, 570, 570, 774, 785, 785, 828, 914, 914], "ζ = 1/2": [27, 39, 47, 88, 88, 92, 97, 98, 104, 106, 123, 123, 134, 137, 142, 146, 149, 153, 172, 172, 181, 226, 236, 244, 245, 262, 273, 280, 384, 392, 397, 402, 407, 412, 569, 573, 762, 775, 788, 841, 910, 920]}, "(0, 0, ζ)": {"ζ = 0": [-11, -11, 0, 0, 0, 69, 69, 102, 102, 102, 115, 115, 116, 127, 143, 143, 145, 147, 147, 187, 203, 227, 227, 262, 262, 264, 264, 304, 392, 392, 398, 399, 399, 404, 576, 578, 765, 765, 769, 769, 940, 982], "ζ = 1/4*": [-30, -30, 31, 31, 64, 80, 80, 94, 94, 102, 112, 112, 116, 138, 143, 143, 145, 145, 149, 167, 213, 229, 229, 262, 262, 264, 264, 296, 389, 389, 394, 401, 401, 403, 577, 579, 764, 764, 770, 770, 943, 982], "ζ = 1/2": [-38, -38, 50, 50, 79, 79, 96, 96, 102, 105, 105, 116, 117, 120, 144, 144, 144, 144, 151, 162, 218, 232, 232, 262, 262, 262, 262, 286, 387, 387, 391, 403, 403, 403, 577, 579, 764, 764, 770, 770, 945, 981]}}, "density_of_states": {"bin_width_cm-1": 50, "percent_of_modes": [5, 11, 25, 9, 7, 10, 0, 9, 6, 0, 0, 5, 0, 0, 0, 7, 2, 0, 4, 0], "percent_imaginary": 0.6}, "mean_frequency_cm-1": null, "zero_point_energy_meV_per_atom": null, "vibrational_entropy_J_per_K_mol_atoms": null, "isochoric_heat_capacity_J_per_K_mol_atoms": null}, "ground_state": {"method": "r²SCAN", "program": "our DFT code", "energy_above_hull_meV_per_atom": 0, "magnetic_order": "none"}, "notes_on_the_results": {"notes": ["There are imaginary modes at 2 of the 4 wavevectors that were calculated. The lowest calculated mode is 38i cm⁻¹ at A. It has 61% of its kinetic energy on F and 39% on K. So the crystal would distort at 0 K, unless zero-point motion prevents it. Heat can make such a structure stable, which harmonic phonons can't show.", "The sums over the modes don't count as values, since they need every mode to be real. With every imaginary mode, which is 0.6% of all, taken as a real one of the same size, the sums over the zone give a mean frequency of 302 cm⁻¹, a zero-point energy of 56.2 meV per atom, and at 298 K an entropy of 27.4 and a heat capacity of 20.2 J/(K·mol of atoms). The lowest gap in the spectrum runs from 304 to 383 cm⁻¹."]}, "run_times": {"this_property": ["Our DFT code, r²SCAN single point, 15 runs (14 atoms, 4×4×4 k-mesh): 13 to 26 s each on 4 vCPUs (Intel Xeon), summing to 4.6 min.", "Our DFT code, r²SCAN single point, 34 runs (28 atoms, 32 k-points): 10 to 19 s each on 16 vCPUs (Intel Xeon), summing to 7.6 min.", "Our DFT code, r²SCAN DFPT permittivity and Born charges with their ground state (14 atoms, 4×4×4 k-mesh, further k-points of its own for the field's response): 11 s on 16 vCPUs (Intel Xeon).", "phonopy, phonon spectrum and thermal properties from given force constants (14 atoms): 10 s on 4 vCPUs (Intel Xeon).", "phonopy, phonon density of states from given force constants (14 atoms): 3 s on 4 vCPUs (AMD EPYC).", "phonopy, phonon dispersion from given force constants (14 atoms): 2 s on 4 vCPUs (AMD EPYC).", "Together these used 2.4 vCPU-hours."]}}